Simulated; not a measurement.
{"formula": "BaFeSi4O10", "space_group": "P4/nmm", "property": "magnetic ground state among collinear orders", "method": {"name": "r²SCAN+U (U = 2.5 eV on Fe)", "program": "dft", "known_error": "On oxides and halides with a U in our tests, it told rightly whether a magnet has a net moment or is an antiferromagnet in 158 of 184, missed measured ordered moments by 0.3 μB on average, and gave an order to 10 of 11 that really have none. Its competing phases and elements may have used any of our builds. Put on one zero, their energies agreed within 0.13 meV per atom in nine of ten, but about one magnetic run in fifty ended in another state."}, "notes": ["The moments are spins alone, and a site's is that within a sphere whose radius is about 0.4 of its atom's shortest bond.", "A label such as O3 counts that element's sites, in the structure's order.", "In our tests on oxides, the gap in r²SCAN with a U missed measured ones by 0.5 eV on average, and was about as often too wide as too narrow."], "caution": "Some of these results are doubtful; see the notes after them.", "values": {"magnetic_order": "ferromagnetic", "kind_of_order_is_decided_in_this_method": false, "net_moment_μB_per_formula_unit": 4.0, "magnetisation_T": 0.2, "site_moments_μB": {"Fe": 3.44, "O3": 0.04}, "list_of_orders": [{"order": "spins opposed in none of the Fe–Fe pairs at 6.08 Å and all at 7.43 Å", "energy_meV_per_magnetic_atom": -0.1}, {"order": "parallel spins", "energy_meV_per_magnetic_atom": 0}, {"order": "spins opposed in half of the Fe–Fe pairs at 6.08 Å and half at 7.43 Å", "energy_meV_per_magnetic_atom": 0.0}, {"order": "spins opposed in all of the Fe–Fe pairs at 6.08 Å and all at 7.43 Å", "energy_meV_per_magnetic_atom": 0.1}]}, "structure": {"origin_choice": 2, "cell": {"a": 7.619, "c": 7.926}, "sites": [["Ba", "2a", 0.75, 0.25, 0], ["Fe", "2c", 0.25, 0.25, 0.1771], ["Si", "8j", 0.0422, 0.0422, 0.695], ["O", "4e", 0, 0, 0.5], ["O", "8i", 0.25, 0.0032, 0.7286], ["O", "8j", 0.0659, 0.0659, 0.1702]], "relaxed_in": "r²SCAN+U (U = 2.5 eV on Fe)", "starting_structure": "a calculated one from the Open Quantum Materials Database"}, "ground_state": {"method": "r²SCAN+U", "program": "dft", "energy_above_hull_meV_per_atom": 10}, "notes_on_the_results": {"notes": ["By their coarse meshes of k-points, the list's energies can be several meV off.", "The lowest orders that were compared lie within 1 meV per magnetic atom of each other, so in this method the crystal would order only below about 10 K, if at all, unless other pairs of spins couple more strongly.", "The crystal lies 10 meV per atom above another structure of this formula, a measured one (COD 9000418) in space group P4/ncc.", "The magnetic order is undecided, since the lowest states are too close to rank with confidence. One of them has opposed spins and no net moment, and the values are for another.", "This is the lowest state found from six collinear starts. The list's distances and energies, per Fe, are from rougher runs with fewer k-points, on the structure relaxed from parallel spins. The differences below zero are too small for those runs to tell, and the lowest had no final run. The gap depends on the order: in r²SCAN+U and on the same k-points, another state, with opposed spins and no net moment, has a gap that is 0.16 eV wider. The list leaves out further states, from +0.2 up.", "The electrons with a U may settle in several states, and this is the lowest that a search found in this cell."]}}